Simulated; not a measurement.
{"formula": "Na2SbF6", "space_group": "P4_2/mnm", "property": "refractive index and optical absorption", "method": {"name": "r²SCAN by independent particles, moved to HSE06's gap, without excitons, local fields, phonons or spin–orbit coupling", "program": "dft", "known_error": "We have no test on magnets, and in our tests on 54 other crystals with direct gaps over 1.2 eV, it missed the refractive index measured below the gap by 3% on average."}, "notes": ["The onsets share the error of HSE06's gap. We have no test on such magnets, and in our tests on 44 magnetic insulators of 3d metals HSE06 missed the measured gap by 0.7 eV on average.", "The remaining notes are on the crystal's structure and ground state.", "r²SCAN can choose the wrong magnetic order, or give one to a crystal that really has none."], "caution": "Some of these results are doubtful; see the notes after them.", "structure": {"cell": {"a": 5.096, "c": 10.254}, "sites": [["Na", "4e", 0, 0, 0.3356], ["Sb", "2a", 0, 0, 0], ["F", "4f", 0.2833, 0.2833, 0], ["F", "8j", 0.3123, 0.3123, 0.3508]], "relaxed_in": "r²SCAN", "starting_structure": "a calculated one from the Alexandria database"}, "values": {"refractive_index_at_long_wavelengths": 1.59, "electronic_permittivity": 2.53, "refractive_index_at_589_nm": 1.24, "refractive_index_at_589_nm_by_polarisation": {"across c": 1.21, "along c": 1.31}, "birefringence_at_long_wavelengths": 0.038, "birefringence_at_589_nm": 0.163, "abbe_number": null, "onset_of_direct_absorption_at_1_per_μm_eV": 1.6, "onset_above_band_gap_eV": 0.2, "onset_of_direct_absorption_at_10_per_μm_eV": 1.7, "direct_absorption_at_589_nm_per_μm": 0.0051, "efficiency_of_an_ideal_solar_cell_0.5_μm_thick_by_direct_absorption_percent": 11.0}, "ground_state": {"method": "r²SCAN", "program": "dft", "energy_above_hull_meV_per_atom": 104, "magnetic_order": "antiferromagnetic"}, "notes_on_the_results": {"notes": ["Every transition is moved up by 0.94 eV, which makes the least direct gap 1.46 eV, as in HSE06. The band gap in HSE06 is 1.40 eV, and without phonons nothing is absorbed between the two.", "The transition across r²SCAN's least direct gap is forbidden or nearly so: its Kane energy 2|p|²/m is under 0.01 eV. No transition at that point up to 3.0 eV higher has a mean Kane energy of 1 eV.", "Some polarisation reaches 1 per μm at 1.58 eV, and at 1.68 eV all of them do, a spread of 0.09 eV. By axis, it is first reached at 1.66 eV across c and 1.58 eV along c.", "Up to 8 eV, the mean ε₂, smoothed by 0.1 eV, has peaks of 3.1 at 1.7 eV, 2.4 at 5.9 eV and 1.9 at 6.9 eV.", "Light of 589 nm lies above the direct gap, so the index there is the real part of a complex one, which we haven't tested and which can change fast with the wavelength. The mean index rises by 0.9683 from 656 to 486 nm, for an Abbe number of 0.3, which doesn't count, since the crystal absorbs at or near those wavelengths.", "Sunlight (AM1.5G) offers 33.0 mA/cm² above the band gap of 1.40 eV, of which a film 500 nm thick on a mirror, with no reflection at its front, absorbs 11.2 by direct transitions. With only the radiative loss of a perfect absorber with that gap, a film's efficiency would be 11.0%. That is as uncertain as the absorption near the edge.", "The shift exceeds the gap that it corrects, so the strength of the absorption near the edge is uncertain. Where that absorption is strong, the index is uncertain too, even at long wavelengths. In a magnet one shift for all transitions is crude, and those within an ion's own shell, which colour many such crystals, are missing. If p, d or f levels of Sb form a band edge, spin–orbit coupling mixes them, which can brighten a weak or forbidden transition, though not one that parity forbids, and can shrink the spread between polarisations.", "The order of its spins splits polarisations that the given structure makes alike, so the spread of the onsets is unsure, and the birefringence may owe something to that order.", "The remaining notes are on the crystal's structure and ground state.", "Where a spin is spread over several atoms, as here, the gap in r²SCAN was typically about half of HSE06's in our tests.", "By the formula's charges, its Sb has a partly filled s shell, so in the real crystal those ions may split into two valences, and have no moments. In our tests the lowest forms of BaBiO₃, SrBiO₃ and BiO₂ had two Bi sites and no moments."]}, "run_times": {"this_property": ["HSE06 single point with band energies (36 atoms, 18 k-points, bands at 8 k-points, spin-polarised): 25 s on 32 vCPUs (AMD EPYC).", "r²SCAN single point with independent-particle optics (36 atoms, 192 k-points, 48-point k-mesh for the optics, 262 bands, k·p interpolation between the k-points, spin-polarised): 68 s on 16 vCPUs (AMD EPYC).", "r²SCAN single point with independent-particle optics (36 atoms, 192 k-points, 1 k-point for the optics, 47 empty bands, spin-polarised): 34 s on 16 vCPUs (AMD EPYC).", "Together these used 41 vCPU-minutes."]}}